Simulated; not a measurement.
{"material": "amorphous P₂Zr₂O₉ on 4H-SiC", "family": "amorphous insulators on GaN and silicon carbide", "design": {"channel": "4H-SiC", "host": "P", "guest": "Zr", "share": 0.5, "nitrogen": 0}, "what": "one cell of amorphous P₂Zr₂O₉", "formula": "Zr16O72P16", "method": "Quenched from the melt with the learned potential PET-MAD, which also gave the vibrations, and relaxed with its cell in r²SCAN (our DFT code). The gap with vibrations is from one snapshot, so its difference from the gap at rest is noisy. A gap is at Γ. It passes over one filled level for every 20 anions, and up to as many empty ones that are spread over fewer than ten atoms. The optical permittivity is from r²SCAN in VASP.", "check_against_measurements": {"summary": "Barriers for holes were compared with 18 photoemission values from three groups, mostly of simple oxides on GaN. A change of insulator within one group's values was 0.63 eV off, against 1.03 eV for predicting no change, but among the metal oxides alone it was hardly better than predicting no change. Barriers for electrons failed the same check (1.6 eV off, no better than no change), and oxynitrides, the interface's own dipole and the other properties are unchecked.", "properties": {"barrier for holes": {"bar": "missed, with an error in a change of 0.63 eV, where 0.5 was allowed and predicting no change gives 1.03", "least_change_taken_as_resolved": "0.65 eV"}}, "failed": {"barrier for electrons": "an error in a change of 1.63 eV, against a bar of 0.50 and 1.60 for predicting no change"}}, "known_limit": "Against 12 measured cases on GaN and SiC, ten of this method's conduction edges were within about 0.8 eV, as often high as low. MgO's was about 3 eV too low, and that of an oxide of Al and Ti 1.5 eV too high. So a change in the barrier for electrons between insulators was no better than predicting none.", "caveats": ["By our own rule, a cell is partly crystallised if its cations' strongest Bragg peak is over half a perfect crystal's. Glassy ones have 0.15 to 0.4 of it, and some lie between.", "The hybrid's gaps of these glasses can miss those of real films by about 2 eV either way. Silica's is 9.9 eV against a measured 8.9 (Afanas'ev and Stesmans, 2000), and MgO's barriers on GaN are 2.3 eV for holes and 0.1 for electrons, against a measured 1.2 and 2.8 (Supardan and colleagues, 2019)."], "quench_ps": 14.7, "partly_crystallised": false, "density_g_cm3": 3.406, "optical_permittivity_zz": 2.945, "gap_ev": {"r2scan": 4.958, "hse06": 6.125, "dielectric_dependent_pbe0": 7.837, "dielectric_dependent_pbe0_with_vibrations": 7.625}, "cations": {"P": {"anions_around": 4.0, "median_bond_angstrom": 1.522}, "Zr": {"anions_around": 6.062, "median_bond_angstrom": 2.106}}, "largest_force_left_ev_angstrom": 0.042, "structure_from_learned_potential": {"lattice_angstrom": [[11.503, 0.0, 0.0], [0.0, 11.503, 0.0], [0.0, 0.0, 11.503]], "sites_fractional": [["O", 0.802, 0.0599, 0.0952], ["P", 0.3718, 0.7643, 0.1082], ["Zr", 0.3747, 0.1288, 0.3536], ["O", 0.3266, 0.6082, 0.3362], ["P", 0.5714, 0.6027, 0.5818], ["O", 0.152, 0.4289, 0.8137], ["O", 0.9845, 0.5027, 0.4709], ["P", 0.5765, 0.4369, 0.182], ["O", 0.2544, 0.0562, 0.9435], ["O", 0.8203, 0.3994, 0.5822], ["Zr", 0.9966, 0.589, 0.309], ["O", 0.3806, 0.0742, 0.526], ["O", 0.9599, 0.7567, 0.9608], ["O", 0.9535, 0.2434, 0.9486], ["O", 0.496, 0.7289, 0.1424], ["Zr", 0.4161, 0.057, 0.0255], ["O", 0.1673, 0.4511, 0.0498], ["O", 0.245, 0.4337, 0.51], ["Zr", 0.6878, 0.3621, 0.7385], ["O", 0.7846, 0.9962, 0.8921], ["O", 0.6221, 0.7052, 0.6687], ["P", 0.8073, 0.3569, 0.2687], ["O", 0.2982, 0.5836, 0.7425], ["O", 0.2843, 0.3342, 0.197], ["O", 0.4783, 0.0671, 0.7242], ["O", 0.9931, 0.4898, 0.6805], ["O", 0.8314, 0.2802, 0.1645], ["O", 0.0769, 0.2829, 0.1538], ["O", 0.8762, 0.7015, 0.349], ["O", 0.0057, 0.8146, 0.7584], ["Zr", 0.2527, 0.5396, 0.9126], ["Zr", 0.1737, 0.5091, 0.6431], ["Zr", 0.3233, 0.7495, 0.6387], ["O", 0.2979, 0.796, 0.4463], ["O", 0.5654, 0.3697, 0.8695], ["O", 0.3813, 0.88, 0.0445], ["O", 0.1342, 0.6711, 0.8693], ["Zr", 0.9722, 0.3913, 0.8468], ["O", 0.9405, 0.2589, 0.7151], ["P", 0.7223, 0.9947, 0.0124], ["O", 0.3878, 0.0925, 0.1803], ["O", 0.3013, 0.7924, 0.2255], ["O", 0.0195, 0.644, 0.1381], ["O", 0.6805, 0.2261, 0.6237], ["O", 0.4266, 0.2245, 0.9552], ["Zr", 0.3193, 0.429, 0.3521], ["P", 0.1649, 0.381, 0.1615], ["O", 0.2132, 0.876, 0.6712], ["O", 0.8684, 0.4727, 0.2548], ["Zr", 0.7837, 0.7518, 0.4791], ["P", 0.0605, 0.7778, 0.8695], ["O", 0.8289, 0.0645, 0.669], ["Zr", 0.9544, 0.158, 0.1274], ["Zr", 0.6484, 0.7033, 0.0542], ["O", 0.5934, 0.4887, 0.6441], ["P", 0.0723, 0.0803, 0.3963], ["O", 0.8143, 0.6536, 0.0719], ["O", 0.1951, 0.1275, 0.3693], ["Zr", 0.9091, 0.127, 0.8201], ["O", 0.1516, 0.6746, 0.5866], ["O", 0.0022, 0.0818, 0.2803], ["O", 0.6293, 0.5342, 0.1125], ["O", 0.3116, 0.6707, 0.0385], ["O", 0.0065, 0.1555, 0.4849], ["Zr", 0.8423, 0.2093, 0.5453], ["P", 0.9393, 0.6394, 0.0347], ["O", 0.1319, 0.7067, 0.3393], ["O", 0.5485, 0.0532, 0.3534], ["P", 0.5716, 0.7692, 0.7804], ["O", 0.6242, 0.8883, 0.7771], ["O", 0.1398, 0.8738, 0.9275], ["Zr", 0.6676, 0.0717, 0.7412], ["P", 0.4602, 0.0092, 0.6064], ["O", 0.6432, 0.6259, 0.4743], ["P", 0.1324, 0.0122, 0.9301], ["P", 0.264, 0.7232, 0.343], ["P", 0.9042, 0.5032, 0.5784], ["O", 0.6196, 0.6988, 0.8863], ["O", 0.4412, 0.7581, 0.7861], ["O", 0.5985, 0.0458, 0.9975], ["O", 0.7044, 0.8694, 0.0559], ["P", 0.4798, 0.3439, 0.9647], ["O", 0.0543, 0.0398, 0.0336], ["O", 0.4444, 0.6276, 0.5629], ["Zr", 0.0718, 0.8366, 0.5792], ["O", 0.4088, 0.2848, 0.3891], ["O", 0.3925, 0.4427, 0.9671], ["O", 0.4437, 0.8804, 0.6017], ["O", 0.0735, 0.0504, 0.8184], ["P", 0.6478, 0.0122, 0.4293], ["O", 0.1379, 0.4602, 0.2699], ["O", 0.961, 0.5351, 0.9598], ["O", 0.4763, 0.469, 0.2558], ["O", 0.6689, 0.3793, 0.2639], ["O", 0.6768, 0.8843, 0.4125], ["O", 0.8102, 0.4391, 0.8206], ["O", 0.0851, 0.9571, 0.4456], ["O", 0.5447, 0.3392, 0.0894], ["O", 0.5954, 0.0212, 0.5611], ["O", 0.8996, 0.8429, 0.5576], ["O", 0.8415, 0.6166, 0.5922], ["O", 0.8303, 0.2979, 0.3821], ["O", 0.7545, 0.0877, 0.4339], ["O", 0.7289, 0.2019, 0.8345]]}, "structure_after_r2scan": {"lattice_angstrom": [[11.505, -0.053, 0.11], [-0.053, 11.669, 0.185], [0.11, 0.185, 11.285]], "sites_fractional": [["O", 0.7937, 0.0598, 0.0992], ["P", 0.3711, 0.762, 0.1061], ["Zr", 0.3777, 0.1316, 0.3546], ["O", 0.313, 0.606, 0.344], ["P", 0.5768, 0.6043, 0.5794], ["O", 0.1492, 0.4312, 0.8215], ["O", 0.9781, 0.5051, 0.4666], ["P", 0.5731, 0.4389, 0.1838], ["O", 0.2473, 0.0564, 0.9489], ["O", 0.8178, 0.4028, 0.5876], ["Zr", 0.9909, 0.5899, 0.3023], ["O", 0.3803, 0.0696, 0.5287], ["O", 0.9581, 0.7544, 0.9451], ["O", 0.9508, 0.2407, 0.9518], ["O", 0.4937, 0.7258, 0.142], ["Zr", 0.4117, 0.0539, 0.0231], ["O", 0.1604, 0.4527, 0.0552], ["O", 0.248, 0.4222, 0.5171], ["Zr", 0.6874, 0.3616, 0.7417], ["O", 0.7849, 0.9945, 0.8938], ["O", 0.6289, 0.7078, 0.662], ["P", 0.8049, 0.3595, 0.2651], ["O", 0.3067, 0.5753, 0.7472], ["O", 0.2765, 0.3331, 0.2016], ["O", 0.4745, 0.0545, 0.7304], ["O", 0.9945, 0.4881, 0.68], ["O", 0.821, 0.2752, 0.1672], ["O", 0.0669, 0.2847, 0.1608], ["O", 0.865, 0.6943, 0.3376], ["O", 0.0146, 0.8189, 0.7433], ["Zr", 0.2523, 0.5411, 0.919], ["Zr", 0.1795, 0.5032, 0.649], ["Zr", 0.3311, 0.7423, 0.6443], ["O", 0.2867, 0.7965, 0.4465], ["O", 0.5642, 0.37, 0.8753], ["O", 0.3814, 0.877, 0.0394], ["O", 0.1425, 0.6787, 0.8619], ["Zr", 0.9691, 0.3908, 0.8503], ["O", 0.9388, 0.2609, 0.7147], ["P", 0.7189, 0.9931, 0.0153], ["O", 0.3857, 0.0842, 0.1818], ["O", 0.2961, 0.7874, 0.2232], ["O", 0.0243, 0.648, 0.1284], ["O", 0.6784, 0.2277, 0.6266], ["O", 0.424, 0.2244, 0.9622], ["Zr", 0.3168, 0.4258, 0.3548], ["P", 0.1568, 0.38, 0.1691], ["O", 0.2236, 0.8673, 0.6685], ["O", 0.8713, 0.4702, 0.2383], ["Zr", 0.7887, 0.7531, 0.4767], ["P", 0.0653, 0.7811, 0.8581], ["O", 0.8269, 0.0672, 0.6705], ["Zr", 0.9475, 0.1583, 0.1282], ["Zr", 0.6515, 0.7029, 0.057], ["O", 0.5955, 0.493, 0.6486], ["P", 0.077, 0.0904, 0.397], ["O", 0.8169, 0.6541, 0.071], ["O", 0.1974, 0.1447, 0.3681], ["Zr", 0.9078, 0.127, 0.8207], ["O", 0.1634, 0.6653, 0.5901], ["O", 0.0058, 0.0848, 0.2817], ["O", 0.6261, 0.5321, 0.1045], ["O", 0.3117, 0.6695, 0.0379], ["O", 0.0064, 0.1606, 0.4853], ["Zr", 0.842, 0.2138, 0.546], ["P", 0.9408, 0.6408, 0.0271], ["O", 0.1216, 0.7109, 0.3443], ["O", 0.5533, 0.0557, 0.3516], ["P", 0.5805, 0.768, 0.7777], ["O", 0.6308, 0.8866, 0.7714], ["O", 0.135, 0.8773, 0.9234], ["Zr", 0.6647, 0.0728, 0.7463], ["P", 0.4613, 0.0035, 0.6083], ["O", 0.6496, 0.6247, 0.4681], ["P", 0.1259, 0.0131, 0.9291], ["P", 0.2553, 0.7211, 0.345], ["P", 0.9029, 0.5053, 0.5804], ["O", 0.631, 0.6994, 0.8855], ["O", 0.4501, 0.7523, 0.7886], ["O", 0.5954, 0.0405, 0.9911], ["O", 0.7006, 0.8692, 0.0634], ["P", 0.4753, 0.343, 0.9715], ["O", 0.0418, 0.0366, 0.0314], ["O", 0.4505, 0.6301, 0.5595], ["Zr", 0.0916, 0.8301, 0.5625], ["O", 0.4129, 0.2856, 0.3857], ["O", 0.3871, 0.4387, 0.9725], ["O", 0.4498, 0.8765, 0.5967], ["O", 0.0739, 0.0563, 0.8137], ["P", 0.6522, 0.0178, 0.4296], ["O", 0.1314, 0.4578, 0.277], ["O", 0.9615, 0.5372, 0.955], ["O", 0.474, 0.4758, 0.259], ["O", 0.6673, 0.3861, 0.2672], ["O", 0.6858, 0.8925, 0.4181], ["O", 0.8078, 0.4353, 0.8271], ["O", 0.0994, 0.97, 0.4479], ["O", 0.5377, 0.3387, 0.0991], ["O", 0.5964, 0.026, 0.5633], ["O", 0.9206, 0.8324, 0.5355], ["O", 0.843, 0.6175, 0.5963], ["O", 0.8299, 0.3087, 0.385], ["O", 0.7568, 0.0961, 0.4319], ["O", 0.7281, 0.2003, 0.8388]]}, "run_times": ["r²SCAN and HSE06 on the channel's crystal in our DFT code (8 atoms): 8 s on 16 vCPUs (Intel Xeon).", "melt, quench and vibrations of the glass with PET-MAD, 6 runs (104 atoms): 822 to 900 s each on 4 vCPUs (Intel Xeon).", "r²SCAN relaxation of the glass in our DFT code, 6 runs (104 atoms): 122 to 902 s each on 16 vCPUs (AMD EPYC, Intel Xeon).", "levels of the glass in our DFT code, once with HSE06 and twice with dielectric-dependent PBE0, 6 runs (104 atoms): 188 to 591 s each on 16 vCPUs (AMD EPYC, Intel Xeon).", "melt and quench of the insulator on the channel with PET-MAD, 10 runs (284 atoms): 735 to 1,590 s each on 16 vCPUs (AMD EPYC, Intel Xeon).", "r²SCAN relaxation of the stack in our DFT code, 10 runs (380 atoms): 234 to 702 s each on 16 vCPUs (AMD EPYC, Intel Xeon)."]}